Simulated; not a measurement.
{"formula": "C15H18N4O2", "space_group": "P-1", "property": "relaxed structure and formation energy", "method": {"name": "r²SCAN+rVV10", "program": "dft", "known_error": "On molecular and organic crystals with hydrogen in our tests, none with a Hubbard U, it put 14 formation energies 0.1 eV per atom below their measured enthalpies, and made volumes 5% too small, on average. Its competing phases and elements may have used any of our builds. Put on one zero, their energies agreed within 0.13 meV per atom in nine of ten, but about one magnetic run in fifty ended in another state."}, "notes": ["The hull is built from a list of measured and predicted phases of these elements, in the same method. Most of those were relaxed by a learned potential and then loosely by DFT, which in a few left the potential's cell as it was.", "The formation energy leaves out zero-point energy, which matters with so much hydrogen.", "The cohesive energy is relative to free atoms, and not to free molecules.", "An organic compound can lie far above the hull and still keep, since its bonds change only over high barriers.", "The groups are judged by their atoms' distances, and leave out bonds to metals.", "A label such as C1 counts that element's sites, in the structure's order.", "The formation energy is relative to graphite, H₂ molecules, O₂ molecules and N₂ molecules.", "Our list of phases has no other structure of this formula, so none was compared.", "In a crystal of molecules, the gap in r²SCAN+rVV10 was typically 35 to 45% narrower than by G₀W₀ in our tests."], "structure": {"cell": {"a": 8.602, "b": 9.515, "c": 10.231, "alpha": 105.4, "beta": 104.39, "gamma": 113.3}, "sites": [["C", "2i", 0.0067, 0.2563, 0.3647], ["C", "2i", 0.0015, 0.89, 0.6015], ["C", "2i", 0.006, 0.0511, 0.8442], ["C", "2i", 0.0517, 0.5277, 0.2935], ["C", "2i", 0.1012, 0.8838, 0.1194], ["C", "2i", 0.1099, 0.6259, 0.791], ["C", "2i", 0.1356, 0.7631, 0.7544], ["C", "2i", 0.164, 0.4125, 0.4487], ["C", "2i", 0.1898, 0.5509, 0.4158], ["C", "2i", 0.2085, 0.9941, 0.3569], ["C", "2i", 0.2575, 0.6434, 0.92], ["C", "2i", 0.3642, 0.7151, 0.5062], ["C", "2i", 0.3552, 0.4318, 0.836], ["C", "2i", 0.4033, 0.4225, 0.195], ["C", "2i", 0.4677, 0.3168, 0.1457], ["H", "2i", 0.0705, 0.6322, 0.2625], ["H", "2i", 0.0893, 0.1551, 0.5136], ["H", "2i", 0.0888, 0.8181, 0.0104], ["H", "2i", 0.1226, 0.0477, 0.9097], ["H", "2i", 0.1411, 0.9774, 0.6193], ["H", "2i", 0.1961, 0.5665, 0.9751], ["H", "2i", 0.2722, 0.4254, 0.5411], ["H", "2i", 0.2462, 0.3331, 0.8457], ["H", "2i", 0.2898, 0.0376, 0.4732], ["H", "2i", 0.2847, 0.3953, 0.2229], ["H", "2i", 0.3766, 0.7693, 0.6192], ["H", "2i", 0.3439, 0.7729, 1.0009], ["H", "2i", 0.3374, 0.9843, 0.7893], ["H", "2i", 0.3717, 0.8055, 0.4579], ["H", "2i", 0.4214, 0.1865, 0.1236], ["H", "2i", 0.4843, 0.6984, 0.5142], ["H", "2i", 0.5261, 0.7758, 0.2513], ["H", "2i", 0.5635, 0.1051, 0.7322], ["O", "2i", 0.2941, 0.9104, 0.8413], ["O", "2i", 0.4451, 0.1053, 0.7188], ["N", "2i", 0.0639, 0.0184, 0.3077], ["N", "2i", 0.2351, 0.9129, 0.2456], ["N", "2i", 0.3791, 0.5883, 0.8739], ["N", "2i", 0.4848, 0.4204, 0.7939]], "relaxed_in": "r²SCAN+rVV10", "before_relaxation": {"source": "a measured one from the Crystallography Open Database", "space_group": "P-1", "cell": {"a": 8.802, "b": 9.606, "c": 10.648, "alpha": 105.46, "beta": 105.34, "gamma": 112.33}, "sites": [["C", "2i", 0.0019, 0.2511, 0.3565], ["C", "2i", 0.0039, 0.8939, 0.6112], ["C", "2i", 0.0062, 0.0573, 0.842], ["C", "2i", 0.0373, 0.5177, 0.2908], ["C", "2i", 0.1016, 0.8834, 0.1266], ["C", "2i", 0.1188, 0.6322, 0.7903], ["C", "2i", 0.1384, 0.7664, 0.7565], ["C", "2i", 0.1535, 0.4044, 0.4373], ["C", "2i", 0.1755, 0.5402, 0.407], ["C", "2i", 0.2067, 0.9982, 0.3523], ["C", "2i", 0.2664, 0.6481, 0.9142], ["C", "2i", 0.3446, 0.704, 0.495], ["C", "2i", 0.3582, 0.4367, 0.8339], ["C", "2i", 0.4132, 0.4299, 0.199], ["C", "2i", 0.4719, 0.3234, 0.1521], ["H", "2i", 0.0499, 0.6064, 0.2666], ["H", "2i", 0.069, 0.1449, 0.4895], ["H", "2i", 0.0863, 0.8267, 0.0346], ["H", "2i", 0.1073, 0.0654, 0.9064], ["H", "2i", 0.1269, 0.9689, 0.6309], ["H", "2i", 0.2124, 0.5851, 0.963], ["H", "2i", 0.2443, 0.4166, 0.515], ["H", "2i", 0.2657, 0.3523, 0.8387], ["H", "2i", 0.2781, 0.0372, 0.4488], ["H", "2i", 0.3139, 0.4036, 0.2219], ["H", "2i", 0.3214, 0.7766, 0.559], ["H", "2i", 0.3394, 0.763, 0.9817], ["H", "2i", 0.3516, 0.9512, 0.7845], ["H", "2i", 0.3826, 0.7518, 0.4329], ["H", "2i", 0.422, 0.2128, 0.1371], ["H", "2i", 0.4378, 0.6879, 0.5491], ["H", "2i", 0.4591, 0.8089, 0.2138], ["H", "2i", 0.4753, 0.0516, 0.6628], ["O", "2i", 0.2923, 0.9138, 0.8421], ["O", "2i", 0.4468, 0.1042, 0.7217], ["N", "2i", 0.0627, 0.017, 0.3034], ["N", "2i", 0.2359, 0.9184, 0.2485], ["N", "2i", 0.382, 0.5897, 0.8686], ["N", "2i", 0.479, 0.4182, 0.7924]]}}, "values": {"formation_energy_eV_per_atom": -0.159, "energy_above_hull_meV_per_atom": 174, "cohesive_energy_eV_per_atom": 4.84, "band_gap_eV": 3.76, "gap_is_direct": false, "least_direct_gap_eV": 3.79, "density_g_per_cm3": 1.4, "volume_Å3_per_atom": 8.72, "magnetic_order": "none", "covalent_groups_of_non_metals_per_formula_unit": {"C15H16N4O": 1, "H2O": 1}, "dimensions_of_bonding": 0, "is_polar": false, "nearest_neighbours_Å": {"H–O": 0.99, "C–H": 1.08, "C–N": 1.32, "C–O": 1.36, "C–C": 1.37}, "neighbours": {"C1, C6 and C9": "3 C at 1.39 to 1.50 Å", "C2 and C11": "2 H at 1.09 Å (108 to 109° apart), 1 N at 1.46 to 1.47 Å and 1 C at 1.50 Å (N–C–C 112°)", "C3, C5, C14 and C15": "1 H at 1.08 Å, 1 C at 1.37 Å and 1 N at 1.37 to 1.38 Å (C–C–N 106 to 110°)", "C4 and C8": "1 H at 1.09 Å and 2 C at 1.39 Å (C–C–C 122°)", "C7": "1 O at 1.36 Å and 2 C at 1.40 and 1.41 Å", "C10 and C13": "1 H at 1.08 Å and 2 N at 1.32 to 1.35 Å (N–C–N 111°)", "C12": "3 H at 1.09 Å and 1 C at 1.50 Å", "H1, H2, H3, H4, H5, H6, H7, H8, H9, H10, H11, H12, H14, H15 and H16": "1 C at 1.08 to 1.09 Å", "H13": "1 O at 1.00 Å, facing 1 O at 1.62 Å (O–H···O 169°)", "H17 and H18": "1 O at 0.99 to 1.00 Å, facing 1 N at 1.76 to 1.77 Å (O–H···N 170 to 175°)", "O1": "1 H at 1.00 Å and 1 C at 1.36 Å", "O2": "2 H at 0.99 and 1.00 Å (107° apart)", "N1 and N3": "3 C at 1.35 to 1.47 Å", "N2 and N4": "2 C at 1.32 to 1.38 Å (106° apart)"}, "lowest_mixture_of_other_formulas": [{"formula": "C", "share_of_atoms": 0.372}, {"formula": "NH3·H2O", "space_group": "Pbca", "share_of_atoms": 0.359, "formation_energy_eV_per_atom": -0.675}, {"formula": "NH3", "space_group": "P2_13", "share_of_atoms": 0.205, "formation_energy_eV_per_atom": -0.365, "structure_is_from": "the Materials Project"}, {"formula": "CH4", "space_group": "I-43m", "share_of_atoms": 0.064, "formation_energy_eV_per_atom": -0.258, "structure_is_from": "the Materials Project"}], "energy_above_that_mixture_meV_per_atom": 174}, "measured": ["Measured at 291 K: a = 8.802 Å, b = 9.606 Å, c = 10.648 Å, α = 105.46°, β = 105.34° and γ = 112.33° (Zhou et al., Acta Crystallographica E, 2006; COD 2208144). The relaxed volume is 7.1% smaller. In the measured cell, the relaxed fractional coordinates put every atom but H within 0.16 Å of its measured place, and every H within 0.84 Å. A measured place of H is often rough, above all where it was found with X-rays, which hardly see H and put it too near the atom that it is bonded to."], "notes_on_the_results": {"notes": ["DFT reaches this structure both by itself and after a learned potential has taken the relaxation's first steps. No distortion of lower symmetry was looked for, except any that an order of spins or orbitals brings, so the crystal may be unstable against one.", "Its volume ends 7% smaller than in the measured structure from which it began. The calculation leaves out thermal and zero-point expansion.", "The strongest bonds, judged by their lengths, form separate C₁₅H₁₆ON₄ and H₂O groups, and the shortest contact between those is H–O at 1.62 Å. Between atoms other than H it is O–O at 2.61 Å.", "No moments survive from a start with parallel spins.", "The band gap is indirect, from the zone-boundary point k = (0.5, 0, −0.5) to the zone-boundary point k = (0, 0.5, 0). The least direct gap lies at the zone-boundary point k = (0, 0.5, 0). Here k is in the reciprocal axes of the conventional cell."]}, "run_times": {"relaxation_and_ground_state": ["The learned potential PET-MAD, first guess at the structure, which DFT may not use (78 atoms): 61 s on 4 vCPUs (AMD EPYC).", "r²SCAN+rVV10 single point, 2 runs (78 atoms, 18 k-points, spin-polarised): 11 to 22 s each on 16 vCPUs.", "r²SCAN+rVV10 relaxation, 3 runs (78 atoms): from 19 s (64 k-points, 2 steps) to 64 s (18 k-points, 16 steps) on 16 vCPUs, summing to 1.8 min.", "r²SCAN+rVV10 single point with band energies, 2 runs (78 atoms, 18 k-points): 16 s (bands at 45 k-points) and 24 s (bands at 96 k-points) on 16 vCPUs (AMD EPYC).", "Together these used 52 vCPU-minutes."]}}